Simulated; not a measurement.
{"film": "amorphous In–Ga–Zn oxide (In:Ga:Zn = 5:1:3)", "defect": "an oxygen vacancy", "method": "Plane-wave PAW DFT in VASP 6.6.1, with the potentials In_d, Ga_d_GW, Zn, O and H, at 450 eV, in a periodic amorphous cell of about 72 metal atoms, made self-consistent at the one k-point (¼, ¼, ¼). Each run begins with a rough one in PBEsol, which in a charged cell gives a BRMIX warning, as it starts from neutral atoms. Every run is a single point at a structure that r²SCAN relaxed in our DFT code, in a cell that a learned potential had quenched. A defect's structure is a minimum from a search about one site. It needn't be the lowest there, nor its charge the stable one. The cell has one defect for about 100 O, and a uniform background cancels any charge. Its O are matched to the perfect film's by the least movement, which also names any vacant site, and a distance from the defect is from the nearest of that site and its H. r²SCAN and LAK are meta-GGAs, and HSE06 is a screened hybrid. A shift is a core electron's binding energy, as XPS sees it, less its element's mean in the perfect cell. An initial-state shift has no hole, and is that of the depth of r²SCAN's 1s level, for the metals too. A shift with the hole comes from the cost in total energy of taking an electron from one atom's O 1s, In 3d, Ga 2p or Zn 2p shell and out of the cell, while the valence electrons relax, without spin, and the atoms and the other core electrons are held. That cost less the 1s level's depth is set against its mean over eight O, or two atoms of that metal, drawn at random from the perfect cell, and the difference is added to the initial-state shift. A defect's cell is aligned with the perfect one on the levels of the half of the atoms that lie furthest from the defect. The atoms described are any hydroxyl's O, the nearest metal to any H on metal and, where electrons are trapped, the nearby metal or pair of metals whose spheres gain most s electrons in r²SCAN. Beside an H, those must also match the metals that hold the electrons in our DFT code. If that leaves no O or no metal, the most changed one is added, which is that within 4 Å whose 1s level the defect moves most, up or down. In, Ga and Zn count as bonded to O within 2.65, 2.35 and 2.5 Å, and to H within 2.45, 2.2 and 2.25, and H to O within 1.3.", "film's_making": "The film is modelled by 6 cubic, periodic and stoichiometric cells of 168 atoms, with no surface and no hydrogen of their own. A learned potential cooled each from a melt, at 10 K/ps from 1,900 to 700 K, at no pressure. 2 more of this film's cells were dropped for beginning to crystallise. r²SCAN relaxed the cells to zero pressure, though a cube keeps a shear stress of about 1 GPa, and aged them: it put a vacancy (neutral, and +2) or a proton at each O, or a hydride beside each metal atom, relaxed, undid that and relaxed again, and kept any form that was over 0.04 eV lower with no O–O or metal–metal bond. A wider search can still find lower ones. A sputtered or ALD film isn't made so, and its structure may differ.", "known_errors": "An initial-state shift can have the wrong sign beside a defect: in our first 450 or so defects, r²SCAN's hole added 0.4 to 1.0 eV at a hydroxyl, and took 0.3 to 1.0 eV from a metal with trapped electrons, 0.2 ± 0.1 from a hydride's metal and 0.1 ± 0.2 from an O beside a vacancy. Beside a charged defect that was alone, with no free carriers, the shifts would be roughly 0.2 eV higher for each positive charge and lower for each negative one, which can be 100% of them, and that isn't added. The few drawn atoms leave the zero of the shifts with a hole unsure by about 0.04 eV, or 8% of a shift of 0.5 eV. In five defects' cells, a cutoff of 600 eV or four k-points moved r²SCAN's shifts by at most 0.01 eV, or 2% of their mean size. Between gases, such shifts were within about 5% of those of PySCF with all electrons, though each metal had only two or three gases. No larger cell was tried, and no second code has repeated a film.", "lab_check": "Against hydroxyls' measured O 1s shifts in eight crystalline hydroxides and oxyhydroxides, r²SCAN's were 14% (0.16 eV) off on average, mostly too small, which passes our bar of 25%. LAK's and HSE06's were 12% off. In amorphous InGaZnO₄, ZnGa₂O₄ and ZnAl₂O₄, seven separations of O 1s from a metal's line, less the same in that metal's own oxide, were 92% (0.23 eV) off in r²SCAN, which misses that bar, though the sources themselves scatter by 0.1 to 0.3 eV. The shifts of metal–metal bonds in GaSe and InSe had the right sign and were 33% too small, but are too few for a test. No shift at a vacancy or a hydride was checked.", "series": "XPS shifts: oxygen vacancies in amorphous In–Ga–Zn oxide (In:Ga:Zn = 5:1:3)", "cell": {"name": "cell 6, site 122", "atoms_with_no_defect": "In40 Ga8 Zn24 O96", "side_Å": 12.89, "film's_density_g/cm³": 6.31}, "charge": "+2", "metals_about_the_vacant_site_in_the_perfect_film": "In2Zn2", "atoms_within_4_Å_of_the_defect_or_described_below,_by_their_numbers_in_this_cell,_xyz_in_Å": "the vacant site: 0.00 0.00 0.00; In 31: -0.54 -1.27 -1.53; O 126: -2.12 0.16 -0.52; Zn 60: 0.03 2.10 0.77; O 97: 1.60 1.15 1.44; O 160: 1.68 -1.31 -1.33; In 32: 2.49 -0.47 0.34; Zn 52: -2.37 0.44 1.33; O 100: -0.56 -2.82 0.07; O 151: -0.43 0.62 -2.79; O 88: -0.56 2.80 -0.95; O 131: -1.28 1.79 2.20; O 125: -1.86 -1.06 2.49; In 16: -2.19 1.76 -1.90; Zn 49: -0.97 -2.67 1.97; In 3: 0.95 2.37 -2.56; O 144: 2.53 -1.61 2.02; O 116: -2.54 -2.08 -2.01; Zn 59: -1.14 0.44 3.79", "atoms": [{"line": "O 1s of atom 160", "is": "the most changed O within 4 Å", "neighbours_(and_how_many_O_each_metal_has)": "Zn at 2.02 Å (4 O), In at 2.04 Å (4 O), Zn at 2.13 Å (4 O), In at 2.23 Å (6 O)", "from_the_defect_Å": 2.51, "in_the_perfect_film": "Zn at 1.97 Å (4 O), Zn at 1.99 Å (4 O), In at 2.07 Å (5 O), In at 2.20 Å (6 O)", "moved_from_there_Å": 0.31, "initial-state_shift_in_r²SCAN_eV": 0.81, "of_which_the_change_from_the_perfect_film_eV": 0.73, "shift_with_the_hole_eV": {"r²SCAN": 0.68, "LAK": 0.69, "HSE06": 0.72}}, {"line": "Zn 2p of atom 60", "is": "the most changed metal within 4 Å", "neighbours": "O at 1.95, 1.95, 1.97 and 2.09 Å; nearest metal In at 2.85 Å", "from_the_defect_Å": 2.23, "in_the_perfect_film": "O at 2.00, 2.03, 2.03, 2.10 and 2.17 Å; nearest metal Zn at 2.63 Å", "moved_from_there_Å": 0.15, "initial-state_shift_in_r²SCAN_eV": 0.54, "of_which_the_change_from_the_perfect_film_eV": 0.56, "shift_with_the_hole_eV": {"r²SCAN": 0.53, "LAK": 0.55, "HSE06": 0.58}}], "other_atoms_within_4_Å": {"columns": "the atom (and its neighbours), its distance from the defect in Å, its initial-state shift in r²SCAN, and the change in that from the perfect film, in eV", "rows": ["In 31 (6 O) 2.06 0.48 0.52", "O 126 (In3Zn, was In2Zn2) 2.19 0.48 0.23", "O 97 (In3Zn) 2.44 0.66 0.63", "In 32 (4 O, was 5 O) 2.56 0.51 0.55", "Zn 52 (4 O) 2.76 0.20 0.30", "O 100 (In2Zn2) 2.87 0.35 0.22", "O 151 (In3Zn) 2.89 0.40 0.10", "O 88 (In3Zn) 3.01 0.57 0.20", "O 131 (InZn3) 3.11 0.43 0.59", "O 125 (InZn3) 3.28 -0.27 -0.24", "In 16 (6 O) 3.39 0.05 -0.19", "Zn 49 (4 O) 3.45 -0.05 0.06", "In 3 (5 O) 3.61 0.31 0.01", "O 144 (In3) 3.62 0.05 0.28", "O 116 (In3Zn) 3.84 -0.10 -0.19", "Zn 59 (5 O) 3.98 -0.07 0.08"]}, "initial-state_shifts_in_r²SCAN_of_the_cell's_95_O": {"mean_change_from_the_perfect_film_of_the_10_within_4_Å_eV": 0.26, "greatest_eV": {"here": 0.81, "at_the_same_sites_in_the_perfect_film": 0.65}, "number_over_+0.8_eV": {"here": 1, "at_the_same_sites_in_the_perfect_film": 0}}, "rough_addition_to_the_shifts_beside_the_defect_if_it_were_alone,_with_no_background_or_free_carriers,_as_a_point_charge_in_the_film's_calculated_static_permittivity_eV": 0.36, "mean_seconds_for_one_hole_on_16_vCPUs,_with_the_last_two_starting_from_r²SCAN's_orbitals": {"the start in PBEsol": 280, "r²SCAN": 447, "LAK": 501, "HSE06": 2586}, "run_times": ["r²SCAN ground state, with core levels and field gradients, in VASP, 2 runs (167 to 168 atoms): 622 to 766 s each on 16 vCPUs (AMD EPYC, Intel Xeon).", "single points with a core hole in r²SCAN, then LAK, then HSE06, in VASP, 2 runs (167 atoms): 2,657 to 4,974 s each on 16 vCPUs (AMD EPYC, Intel Xeon).", "LAK ground state, with core levels and field gradients, in VASP (167 atoms): 808 s on 16 vCPUs (AMD EPYC).", "HSE06 ground state, with core levels and field gradients, in VASP (167 atoms): 3,438 s on 16 vCPUs (AMD EPYC)."]}